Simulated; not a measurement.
{"formula": "C4H12Cl4FeN", "space_group": "Pma2", "property": "electric field gradients and quadrupole couplings", "method": {"name": "r²SCAN+rVV10", "program": "dft", "known_error": "In our tests on 74 crystals, none a known magnet or with a U, 83 quadrupole couplings lay typically 10% from the measured ones, but small ones can be far off, and in four salts with nearly degenerate d orbitals Fe's Mössbauer splittings were mostly 1.6 to 3 times too large."}, "notes": ["The gradients are for atoms at rest. Vzz is the tensor's principal value of largest size. A coupling is the size of eQVzz/h, for the isotope's tabulated quadrupole moment Q (Stone, IAEA, INDC(NDS)-0833, 2021). A site's number counts its element's sites in the structure's order.", "The gradients are those of the magnetic state, whose order, uneven filling of the orbitals or slight distortion can give a site a gradient or an asymmetry that the structure's symmetry forbids. Where it makes a site's atoms differ, the largest is given. An NQR line leaves out the hyperfine field of that order, which would split it.", "Our tests had no ²H, and no ¹⁴N in a molecule. Where water or a CH₃, NH₃ or NH₄ group turns, a measured coupling is an average, and can be far smaller.", "The remaining notes are on the crystal's structure and ground state.", "Without a U, the gap in r²SCAN+rVV10 of a compound with moments on an open d shell can be several times too narrow.", "r²SCAN+rVV10 can choose the wrong magnetic order, or give one to a crystal that really has none."], "values": {"sites": {"N": {"Vzz_1e21_V_per_m2": 0.027, "asymmetry": 0.03, "isotope": "14N", "quadrupole_coupling_size_MHz": 0.013, "highest_NQR_line_MHz": 0.01}, "H1": {"Vzz_1e21_V_per_m2": 2.73, "asymmetry": 0.08, "isotope": "2H", "quadrupole_coupling_size_MHz": 0.188, "highest_NQR_line_MHz": 0.145}, "H2": {"Vzz_1e21_V_per_m2": 2.73, "asymmetry": 0.09, "isotope": "2H", "quadrupole_coupling_size_MHz": 0.189, "highest_NQR_line_MHz": 0.146}, "H3": {"Vzz_1e21_V_per_m2": 2.7, "asymmetry": 0.09, "isotope": "2H", "quadrupole_coupling_size_MHz": 0.186, "highest_NQR_line_MHz": 0.144}, "H4": {"Vzz_1e21_V_per_m2": 2.7, "asymmetry": 0.08, "isotope": "2H", "quadrupole_coupling_size_MHz": 0.186, "highest_NQR_line_MHz": 0.144}, "H5": {"Vzz_1e21_V_per_m2": 2.68, "asymmetry": 0.09, "isotope": "2H", "quadrupole_coupling_size_MHz": 0.185, "highest_NQR_line_MHz": 0.143}, "H6": {"Vzz_1e21_V_per_m2": 2.71, "asymmetry": 0.09, "isotope": "2H", "quadrupole_coupling_size_MHz": 0.188, "highest_NQR_line_MHz": 0.145}, "Fe": {"Vzz_1e21_V_per_m2": 0.97, "asymmetry": 0.2}, "C1": {"Vzz_1e21_V_per_m2": 4.09, "asymmetry": 0.05}, "C2": {"Vzz_1e21_V_per_m2": 4.2, "asymmetry": 0.06}, "Cl1": {"Vzz_1e21_V_per_m2": 8.66, "asymmetry": 0.07, "Vzz_axis": "along b (towards a neighbouring Fe)", "isotope": "35Cl", "quadrupole_coupling_size_MHz": 17.1, "highest_NQR_line_MHz": 8.56}, "Cl2": {"Vzz_1e21_V_per_m2": 8.61, "asymmetry": 0.03, "Vzz_axis": "towards a neighbouring Fe", "isotope": "35Cl", "quadrupole_coupling_size_MHz": 17.0, "highest_NQR_line_MHz": 8.51}, "Cl3": {"Vzz_1e21_V_per_m2": 9.22, "asymmetry": 0.11, "Vzz_axis": "towards a neighbouring Fe", "isotope": "35Cl", "quadrupole_coupling_size_MHz": 18.2, "highest_NQR_line_MHz": 9.13}}}, "structure": {"cell": {"a": 13.862, "b": 6.359, "c": 6.191}, "sites": [["N", "2a", 0, 0, 0.0065], ["H", "4d", 0.035, 0.2227, 0.2472], ["H", "4d", 0.0465, 0.6862, 0.0426], ["H", "4d", 0.0634, 0.1886, 0.7644], ["H", "4d", 0.088, 0.8623, 0.2454], ["H", "4d", 0.1041, 0.9213, 0.7709], ["H", "4d", 0.1437, 0.1037, 0.9717], ["Fe", "2c", 0.25, 0.4296, 0.4133], ["C", "4d", 0.0266, 0.8176, 0.1462], ["C", "4d", 0.0841, 0.0575, 0.8674], ["Cl", "2c", 0.25, 0.0816, 0.4257], ["Cl", "2c", 0.25, 0.5212, 0.0725], ["Cl", "4d", 0.1193, 0.5498, 0.5693]], "relaxed_in": "r²SCAN+rVV10", "starting_structure": "a measured one from the Crystallography Open Database"}, "ground_state": {"method": "r²SCAN+rVV10", "program": "dft", "energy_above_hull_meV_per_atom": 70, "magnetic_order": "antiferromagnetic"}, "notes_on_the_results": {"notes": ["By Löwdin's projections, Cl1's p orbital along the axis of Vzz holds 1.76 electrons, and the two across it 1.91 each on average; Cl2's p orbital along the axis of Vzz holds 1.75 electrons, and the two across it 1.90 each on average; Cl3's p orbital along the axis of Vzz holds 1.75 electrons, and the two across it 1.90 each on average. These counts move charge from anions to cations, so they compare only between sites with like neighbours, and to about 0.03 electron. In our tests an imbalance of under 0.2 electron followed the gradient poorly.", "The remaining notes are on the crystal's structure and ground state.", "Its volume ends 8% smaller than in the measured structure from which it began. The calculation leaves out thermal and zero-point expansion."]}, "run_times": {"this_property": ["r²SCAN+rVV10 single point with electric field gradients (44 atoms, 72 k-points, spin-polarised): 78 s on 16 vCPUs (AMD EPYC).", "r²SCAN+rVV10 single point (44 atoms, 72 k-points, spin-polarised): 88 s on 16 vCPUs (AMD EPYC).", "Together these used 44 vCPU-minutes."]}}